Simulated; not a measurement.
{"formula": "YPd2Cu3", "space_group": "P6/mmm", "property": "relaxed structure and formation energy", "method": {"name": "r²SCAN", "program": "dft", "known_error": "On alloys and other crystals with few anions or none in our tests, it missed measured formation enthalpies by 0.05 eV per atom and volumes by 1.5% on average. Its competing phases and elements may have used any of our builds. Put on one zero, their energies agreed within 0.13 meV per atom in nine of ten, but about one magnetic run in fifty ended in another state."}, "notes": ["A learned potential took the relaxation's first steps, and DFT finished it. No distortion of lower symmetry was looked for, except any that an order of spins or orbitals brings, so the crystal may be unstable against one.", "The hull is built from a list of measured and predicted phases of these elements, in the same method. Most of those were relaxed by a learned potential and then loosely by DFT, which in a few left the potential's cell as it was.", "In our tests the cohesive energies of 22 transition metals missed by 0.4 eV per atom on average, and a compound carries its elements' errors in proportion.", "The states at the Fermi level are averaged over about 0.1 eV.", "The formation energy is relative to hcp Y (ferromagnetic in r²SCAN, unlike the real metal; the moments lower that metal by about 40 meV per Y atom), fcc Pd (ferromagnetic in r²SCAN, unlike the real metal; the moments lower that metal by about 10 meV per Pd atom) and fcc Cu.", "Our list of phases has no other structure of this formula, so none was compared."], "values": {"formation_energy_eV_per_atom": -0.457, "energy_above_hull_meV_per_atom": 18, "cohesive_energy_eV_per_atom": 4.46, "band_gap_eV": 0.0, "states_at_fermi_level_per_eV_per_atom": 0.31, "unenhanced_sommerfeld_coefficient_mJ_per_K2_per_mol_of_atoms": 0.72, "density_g_per_cm3": 8.65, "volume_Å3_per_atom": 15.76, "magnetic_order": "none", "dimensions_of_bonding": 3, "is_polar": false, "nearest_neighbours_Å": {"Cu–Cu": 2.53, "Pd–Cu": 2.59, "Y–Pd": 2.92}, "neighbours": {"Y": "6 Pd at 2.92 Å and 12 Cu at 3.31 Å", "Pd": "6 Cu at 2.59 Å, 3 Y at 2.92 Å and 3 Pd at 2.92 Å", "Cu": "4 Cu at 2.53 Å, 4 Pd at 2.59 Å and 4 Y at 3.31 Å [icosahedron]"}, "lowest_mixture_of_other_formulas": [{"formula": "Y2Pd5Cu", "space_group": "Pbam", "share_of_atoms": 0.444, "formation_energy_eV_per_atom": -0.807, "structure_is_by_analogy": true}, {"formula": "YPdCu4", "space_group": "F-43m", "share_of_atoms": 0.333, "formation_energy_eV_per_atom": -0.35, "structure_is_by_analogy": true}, {"formula": "Cu", "share_of_atoms": 0.222}], "energy_above_that_mixture_meV_per_atom": 18}, "structure": {"cell": {"a": 5.053, "c": 4.275}, "sites": [["Y", "1a", 0, 0, 0], ["Pd", "2c", "1/3", "2/3", 0], ["Cu", "3g", 0.5, 0, 0.5]], "relaxed_in": "r²SCAN", "before_relaxation": {"source": "a calculated one from the Alexandria database", "space_group": "P6/mmm", "cell": {"a": 5.086, "c": 4.363}, "sites": [["Y", "1a", 0, 0, 0], ["Pd", "2c", "1/3", "2/3", 0], ["Cu", "3g", 0.5, 0, 0.5]]}}, "notes_on_the_results": {"notes": ["The relaxed crystal is itself among the listed phases, one from Alexandria.", "No lower state came from starting with parallel spins."]}, "run_times": {"relaxation_and_ground_state": ["The learned potential PET-MAD, first guess at the structure, which DFT may not use (6 atoms): 10 s on 4 vCPUs (AMD EPYC).", "r²SCAN single point, 5 runs (6 atoms): from 6 s (392 k-points, light settings) to 13 s (1,200 k-points) on 4 vCPUs (AMD EPYC), summing to 47 s.", "r²SCAN relaxation (6 atoms, 576 k-points, 6 steps): 16 s on 4 vCPUs (AMD EPYC).", "r²SCAN single point with band energies (6 atoms, 576 k-points, bands at 192 k-points): 14 s on 4 vCPUs (AMD EPYC).", "Together these used 5.8 vCPU-minutes."]}}